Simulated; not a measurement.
{"formula": "Cr3B4", "space_group": "Immm", "property": "relaxed structure and ground state", "method": {"name": "r²SCAN", "program": "VASP 6.6.1", "in_general": "The crystal is relaxed with density functional theory in VASP, a plane-wave PAW code, using r²SCAN, a meta-GGA functional, with spin. DFT starts from a learned potential's guess (PET-MAD or PET-OMat) where that lies near the starting structure, and from the starting structure too where the guess goes far. A few collinear magnetic orders are tried wherever a moment survives, and the relaxation keeps the starting symmetry unless such an order lowers it. All this is at 0 K, for perfectly ordered crystals, without zero-point energy, spin–orbit coupling, a Hubbard U or long-range dispersion forces. VASP gives the energies, forces and stresses, and our own optimiser moves the atoms and the cell, with the stress corrected for the finite cutoff.", "caveats": ["In our tests r²SCAN made most magnetic metals' net moments too large, a few by over half. A weak moment can be several times too large, and even a large one may not be real.", "r²SCAN puts the magnetic metals Cr, Fe and Co too low in energy beside many of their compounds, so one that has been made can seem unstable, most of all where that element is among its competing phases. In our tests, the formation energies of CoSb, Co₂P, Zr₂Co, HfCo₂, FeGe, FeSi and Cr₃Si lay about 0.1 to 0.2 eV per atom above measured ones, but those of Pt's alloys with Cr or Fe (CrPt₃, FePt, FePt₃ and Fe₃Pt) lay about as far below."]}, "notes": ["r²SCAN puts the magnetic metals Cr, Fe and Co too low in energy beside many of their compounds, so one that has been made can seem unstable, most of all where that element is among its competing phases. In our tests, the formation energies of CoSb, Co₂P, Zr₂Co, HfCo₂, FeGe, FeSi and Cr₃Si lay about 0.1 to 0.2 eV per atom above measured ones, but those of Pt's alloys with Cr or Fe (CrPt₃, FePt, FePt₃ and Fe₃Pt) lay about as far below.", "In our tests r²SCAN made most magnetic metals' net moments too large, a few by over half. A weak moment can be several times too large, and even a large one may not be real."], "structure": {"cell": {"a": 2.914, "b": 3.069, "c": 12.853}, "sites": [["Cr", "2a", 0, 0, 0], ["Cr", "4j", 0.5, 0, 0.1852], ["B", "4i", 0, 0, 0.4337], ["B", "4j", 0.5, 0, 0.3592]], "relaxed_in": "r²SCAN", "starting_structure": "a measured one from the Crystallography Open Database", "before_relaxation": {"space_group": "Immm", "cell": {"a": 2.952, "b": 2.986, "c": 13.02}, "sites": [["Cr", "2a", 0, 0, 0], ["Cr", "4j", 0.5, 0, 0.1861], ["B", "4i", 0, 0, 0.4351], ["B", "4j", 0.5, 0, 0.3607]]}}, "values": {"volume_Å3_per_atom": 8.21, "density_g_per_cm3": 5.76, "formation_energy_eV_per_atom": -0.386, "cohesive_energy_eV_per_atom": 5.39, "band_gap_eV": 0.0, "magnetic_order": "antiferromagnetic", "net_spin_moment_μB_per_formula_unit": 0.0, "largest_atomic_spin_moment_μB": 1.49}, "measured": ["Measured at an unlisted temperature: a = 2.952 Å, b = 2.986 Å and c = 13.020 Å (Acta Chemica Scandinavica, 1961; COD 1511725). The relaxed volume is 0.2% larger. In the measured cell, the relaxed fractional coordinates put every atom within 0.02 Å of its measured place."], "notes_on_the_results": {"notes": ["Relaxed Cr₃B₄: space group Immm, 7 atoms in the primitive cell, 8.21 Å³ per atom, 5.76 g/cm³", "Neighbours: Cr1 has 12 B (8 at 2.28 and 4 at 2.37 Å) and 8 Cr (4 at 2.79, 2 at 2.91 and 2 at 3.07 Å). Cr2 has 7 B (2 at 2.17, 4 at 2.19 and 1 at 2.24 Å) and 10 Cr at 2.69 to 3.07 Å. B1 has 3 B (1 at 1.70 and 2 at 1.74 Å) and 6 Cr (2 at 2.17 and 4 at 2.28 Å). B2 has 2 B at 1.74 Å (113° apart) and 7 Cr (4 at 2.19, 1 at 2.24 and 2 at 2.37 Å).", "Formation energy: −0.386 eV per atom, from antiferromagnetic bcc Cr (space group Im-3m) and α-rhombohedral B (space group R-3m).", "Cohesive energy: 5.39 eV per atom, from free atoms. The elements' own are Cr 3.47, B 6.16.", "Magnetism: antiferromagnetic, with no net moment. Spins are opposed in half of the Cr2–Cr2 pairs at 2.69 Å and in half of the Cr1–Cr2 pairs at 2.79 Å. The moments within atomic spheres, whose radii are about 0.4 of each atom's shortest bond and so grow with it, are Cr1 ±1.48, Cr2 ±1.49, B2 ±0.04 μB.", "This is the lowest state found from 25 collinear starts. On one structure close to the final one, rougher runs with fewer k-points give the states these energies in meV per Cr, by the share of pairs that are opposed: this order (half of Cr2–Cr2 at 2.69 Å, half of Cr1–Cr2 at 2.79 Å and none of Cr1–Cr1 at 3.07 Å), −61; half of Cr2–Cr2 at 2.69 Å, half of Cr1–Cr2 at 2.79 Å and all of Cr1–Cr1 at 3.07 Å, −19.2; all of Cr2–Cr2 at 2.69 Å, all of Cr1–Cr2 at 2.79 Å and none of Cr1–Cr1 at 3.07 Å, −6.0; parallel (0.5 to 1.7 μB on Cr), 0. With each relaxed and with the full k-points, this state lies 30 meV per Cr below parallel spins. The list leaves out further states, from +2.6 up.", "This order strains the crystal by up to 0.5%, which is averaged out in the structure above.", "Band gap (r²SCAN): none, so it is a metal. The density of states at the Fermi level, averaged over about 0.1 eV, is 0.43 per eV per atom."]}, "run_times": {"this_calculation": ["VASP, r²SCAN single point, 21 runs (light settings): from 47 s (7 atoms, 80 k-points, spin-polarised) to 23 min (7 atoms, 384 k-points, spin-polarised) on 4 vCPUs (AMD EPYC), summing to 2.2 h.", "VASP, r²SCAN single point, 16 runs (spin-polarised): from 75 s (7 atoms, 800 k-points) to 52 min (14 atoms, 240 k-points, light settings) on 16 vCPUs, summing to 1.9 h.", "The learned potential PET-OMat, finite-difference Hessian to precondition DFT's relaxation, 10 runs: from 8 s to 12 s (both of those: 7 atoms) on 4 vCPUs, summing to 1.8 min.", "VASP, r²SCAN relaxation, 8 runs (spin-polarised): from 2.0 min (7 atoms, 800 k-points, 2 steps) to 32 min (14 atoms, 200 k-points, 4 steps) on 16 vCPUs (AMD EPYC), summing to 80 min.", "VASP, r²SCAN relaxation, 2 runs (14 atoms, spin-polarised): 8.4 min (450 k-points, 2 steps) and 19 min (192 k-points, 6 steps) on 32 vCPUs.", "VASP, r²SCAN single point with band energies (14 atoms, 450 k-points, bands at 282 k-points, spin-polarised): 15 min on 16 vCPUs (AMD EPYC).", "Together these used 79 vCPU-hours."]}}